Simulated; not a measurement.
{"formula": "K3LiAuO4", "space_group": "C2/c", "property": "orbital make-up of the electronic states", "method": {"name": "r²SCAN, with Löwdin's projections of the states", "program": "our DFT code", "known_error": "In our tests on 61 crystals, our DFT code and VASP agreed within 0.05 eV on a centre and 1 point on a share nine times in ten, but another choice of orbitals often changes a share by 10 to 60% of itself, and typically moves a centre by 0.1 eV, or by 0.3 for an early metal's d and 0.7 for a metal's p."}, "notes": ["Our DFT code projects the states on free atoms' orbitals, made orthogonal by Löwdin's method, and our own script averages over energy, so counts and shares are approximate.", "A shell's centre is the mean energy of the middle 80% of its filled states, over all its element's atoms, and its marks are the means around their 10% and 90% points. Its count includes its share of the bonds, so a formally empty shell has one too.", "What a shell has below the lowest energy that is counted, as in the 2s bands of N, O and F, is left out, so its count can be short.", "Energies are from the Fermi level, and states are counted down to −12 eV, or −17 for K 3p. A shell may have gaps between its marks, so its centre is a mean and needn't be a level. Weight in a distant band can pull a mark far out, and the centre too.", "Densities of states are of both spins, and are converged to about 5%, except beside narrow peaks and in dips. Those at the Fermi level are averaged over about 0.1 eV, so beside a steep edge they take in its tail.", "The empty d shell of K isn't projected on, though those of Ca, Sr and Ba are. So the other atoms' figures take in part of that weight, and can read up to about a fifth higher than they would beside one of those three.", "The rest of the states lies in shells that aren't named, such as most elements' outer s, or in no orbital, as between the atoms. Most metals' empty p shells aren't projected on, so their neighbours' counts and shares take in part of that weight.", "These states are calculated without spin–orbit coupling, which would split Au 5d.", "The remaining notes are on the crystal's structure and ground state.", "Without a U, r²SCAN can turn an insulating oxide or halide with moments into a metal.", "r²SCAN can give a metal moments that are too large, or that the real one lacks, and can choose the wrong order."], "values": {"filled_shells": {"K 3p": {"electrons_per_atom": 5.9, "centre_eV": -12.72, "lower_mark_eV": -13.0, "upper_mark_eV": -12.4}, "Au 5d": {"electrons_per_atom": 8.6, "centre_eV": -4.72, "lower_mark_eV": -5.8, "upper_mark_eV": -1.4}, "O 2p": {"electrons_per_atom": 5.1, "centre_eV": -1.82, "lower_mark_eV": -4.8, "upper_mark_eV": -0.4}}, "states_at_the_fermi_level_per_eV_per_atom": 0.8, "mean_states_per_eV_per_atom_in_ranges_from_the_fermi_level": {"−1.5 to 0 eV": 0.85, "−0.3 to 0 eV": 0.73, "0 to 0.3 eV": 0.38, "0 to 1.5 eV": 0.076}, "shares_at_the_fermi_level_percent": {"O 2p": 78, "Au 5d": 18, "the rest": 4}, "states_at_the_fermi_level_per_eV_per_atom_of_its_element": {"Au 5d": 1.26, "O 2p": 1.41}}, "structure": {"cell": {"a": 10.827, "b": 9.52, "c": 5.887, "beta": 104.56}, "sites": [["K", "4e", 0, 0.0954, 0.25], ["K", "8f", 0.1527, 0.4089, 0.4792], ["Li", "4e", 0, 0.7719, 0.25], ["Au", "4c", 0.25, 0.25, 0], ["O", "8f", 0.0845, 0.3241, 0.0305], ["O", "8f", 0.1553, 0.1352, 0.73]], "relaxed_in": "r²SCAN", "starting_structure": "a calculated one from the Open Quantum Materials Database"}, "ground_state": {"method": "r²SCAN", "program": "our DFT code", "energy_above_hull_meV_per_atom": 21, "magnetic_order": "ferromagnetic"}, "notes_on_the_results": {"notes": ["Within 1.5 eV of the Fermi level the density of states, per eV and atom and averaged over about 0.1 eV, is highest (1.32) at −0.75 eV. It stays above half of that from −1.43 to −0.58 eV. Within 1.5 eV of the Fermi level it is lowest (0.000) at the upper end of that range."]}, "run_times": {"this_property": ["Our DFT code, r²SCAN single point with density of states (18 atoms, 150 k-points, 1,200-point k-mesh for the density of states, spin-polarised): 3.4 min on 16 vCPUs (Intel Xeon)."]}}